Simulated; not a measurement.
{"material": "amorphous SiO₂/largely crystalline HfO₂ with an oxide layer of 50% Ce and 50% In", "family": "dipole layers between amorphous silica and largely crystalline hafnia", "design": {"dopant": "Ce", "codopant": "In", "share": 50}, "added_cations_1e14_per_cm2": {"Ce": 3.63, "In": 3.63}, "method": "Learned potentials made this structure. NEP89 quenched the two films, and PET-MAD relaxed them, and then, with every mass set to 25 u, melted the middle of the stack at 5000 K, held it at 3200 K for 4.5 ps, cooled it to 1400 K in 9 ps and then to 100 K, and relaxed it. r²SCAN at 500 eV (PAW, Γ point, dipole correction) then relaxed it for up to 12 steps, towards 0.12 eV/Å. Atoms tagged 0 stayed where the potentials put them, and those tagged 2 moved as one body. The undoped stacks' and crystalline oxides' values were calculated beforehand in the DFT code, with the same PAW files. A threshold shift is the vacuum step of a blank, which is the same stack with a layer of HfO₂, less this stack's.", "check_against_measurements": "This method missed its check: for six elements, differences between mean shifts were 0.32 V off, where 0.25 was allowed and predicting no change gives 0.44. That supports a large change's direction, and not its size. The other quantities are unchecked. No measured shift was compared for Ce. No measured shift was compared for In.", "limits": "There is no silicon channel, gate metal or fixed charge, and the layer was put at the interface by hand. The potentials have no explicit long-range electrostatics. PET-MAD's energies favour large dipoles more than r²SCAN's do, so it probably exaggerates differences between layers. The slab's free faces can set its gap. The melt's height is fixed by an assumed volume for each oxide, which the added thickness mostly repeats.", "note": "This is one small glass. Its step scatters from glass to glass by 0.6 to 1.2 V, depending on the layer, so only the mean of many is a prediction. A state's shares are as the DFT code divides it among the atoms, and another division would give other shares.", "zero_of_the_shifts": "The blank only adds HfO₂ to HfO₂, which should shift nothing, yet its vacuum step lies 0.26 ± 0.05 V from that of the stack with no layer, for an unknown cause. So the zero of these shifts is unsure by about that much, and those from the blank were mostly more negative than the measured ones.", "threshold_shift_of_all_cells_V": {"mean": -0.339, "standard_error": 0.061, "cells": 121, "mean_from_the_stack_with_no_layer": -0.083}, "left_out_of_the_mean_because": "the gap was under 0.2 eV", "r2SCAN": {"vacuum_step_hafnia_less_silica_eV": -0.12, "slab_gap_eV": 0.047, "highest_filled_state_shares": {"O": 0.95, "Si": 0.0, "Hf": 0.05, "In": 0.0, "Ce": 0.0}, "lowest_empty_state_shares": {"O": 0.04, "Si": 0.0, "Hf": 0.0, "In": 0.0, "Ce": 0.95}, "threshold_shift_V": -0.934, "largest_force_left_eV_per_angstrom": 0.08, "dopants": {"Ce": {"effective_coordination_number": 5.66, "oxygen_bond_angstrom": 2.273, "share_of_its_oxygens_on_Si": 0.44, "share_of_its_oxygens_on_Hf": 0.64}, "In": {"effective_coordination_number": 4.93, "oxygen_bond_angstrom": 2.139, "share_of_its_oxygens_on_Si": 0.62, "share_of_its_oxygens_on_Hf": 0.48}}, "Si_O_Si_bridges": 39, "oxygens_on_one_Si": 18, "O_O_bonds": 0}, "structure_from_the_learned_potentials": {"cell_angstrom": [10.5, 10.5, 29.0], "elements": "O Si O O O Si Si Si Si O O Si O O Si O O Si O O O Si O O O O O Si Si Si O O O O O Si O Si O Si O O O Si Si O O O Si Si O O Si O Si O O O O O O Si O O Si O O O O O O Si Hf O O Hf O Hf O Hf O O Hf O Hf O O O O O Hf Hf Hf O O Hf O O O Hf O Hf O Hf O O O O Hf Hf Hf Hf O Hf O O O Hf O O O O O Hf O Hf O O O O Hf O O O O Hf O O O O O Hf O O In Ce O O Ce O In O O O O In O O In O O Ce O O Ce O", "tags": "0001011010000111101011011110001101000101110000011001111010000110010101112222112111222211111122212211222211112211122221122121221111122111212222111111111111111111111111", "positions_angstrom": [[9.705, 2.914, 5.184], [5.353, 4.503, 6.595], [2.316, 9.972, 5.709], [5.811, 3.669, 10.667], [0.91, 6.389, 7.525], [9.155, 2.409, 13.488], [4.535, 9.17, 16.541], [0.956, 6.766, 5.925], [2.048, 6.205, 15.139], [6.154, 0.969, 7.79], [7.594, 1.298, 5.622], [10.492, 2.656, 8.334], [0.578, 3.699, 7.239], [5.479, 0.994, 12.438], [4.59, 3.536, 9.561], [1.714, 7.242, 9.993], [2.269, 9.832, 9.98], [9.18, 1.547, 5.961], [5.408, 10.312, 10.07], [6.654, 5.392, 6.216], [3.577, 5.745, 14.992], [2.37, 8.456, 10.918], [1.204, 1.643, 8.712], [10.291, 0.075, 10.239], [6.368, 5.182, 16.555], [3.483, 8.349, 17.42], [0.034, 3.135, 12.987], [7.882, 5.614, 7.221], [3.874, 9.891, 6.245], [2.011, 6.292, 8.71], [8.682, 3.087, 14.911], [8.411, 8.952, 9.62], [5.508, 2.968, 6.078], [1.135, 4.932, 11.595], [10.183, 0.298, 5.611], [0.75, 9.684, 6.174], [4.953, 0.424, 5.543], [7.685, 7.544, 9.396], [9.308, 1.839, 7.559], [1.643, 4.029, 10.374], [9.307, 8.891, 12.176], [3.216, 3.566, 10.637], [0.666, 5.363, 5.102], [6.073, 1.426, 6.225], [3.725, 6.947, 6.408], [9.153, 5.271, 6.376], [5.13, 4.514, 8.216], [2.052, 4.756, 9.017], [0.258, 4.739, 12.967], [10.303, 4.247, 5.918], [4.221, 5.457, 5.95], [0.005, 3.446, 9.826], [1.048, 0.043, 9.173], [7.788, 0.378, 11.19], [5.493, 7.643, 11.281], [3.804, 10.355, 7.81], [8.014, 2.883, 12.36], [2.442, 7.147, 5.472], [4.506, 8.368, 6.17], [0.769, 9.697, 7.808], [0.193, 8.203, 5.708], [6.228, 10.478, 11.474], [9.488, 0.868, 13.759], [7.91, 7.113, 7.872], [4.909, 0.551, 8.759], [1.643, 8.755, 12.29], [7.689, 4.542, 8.442], [4.322, 2.029, 9.086], [3.37, 6.848, 8.004], [4.061, 0.219, 16.319], [8.416, 6.511, 10.453], [8.994, 9.824, 10.857], [0.82, 6.615, 23.459], [0.811, 2.613, 21.891], [0.82, 5.138, 22.075], [4.318, 1.361, 23.472], [7.998, 5.964, 19.405], [2.361, 1.276, 16.657], [2.569, 5.464, 23.891], [0.874, 8.226, 19.738], [9.876, 1.153, 20.039], [0.179, 6.472, 18.835], [6.067, 4.024, 22.365], [6.07, 0.213, 23.898], [0.816, 1.358, 23.471], [7.816, 10.392, 22.077], [6.202, 9.144, 20.29], [8.228, 0.991, 18.001], [0.573, 8.983, 17.89], [1.182, 0.317, 15.32], [0.926, 2.303, 19.603], [8.138, 2.037, 19.792], [7.818, 6.614, 23.462], [4.314, 7.862, 21.884], [0.818, 10.393, 22.07], [4.474, 4.253, 15.988], [2.566, 2.655, 23.846], [7.813, 2.614, 21.886], [2.473, 9.391, 20.249], [7.258, 8.698, 15.893], [6.07, 7.904, 23.839], [7.817, 1.363, 23.47], [4.319, 10.389, 22.083], [2.568, 4.023, 22.37], [9.477, 8.786, 20.229], [0.772, 3.896, 18.344], [8.18, 8.114, 17.593], [2.538, 6.872, 19.732], [6.067, 9.276, 22.367], [9.567, 9.279, 22.356], [7.797, 4.97, 15.229], [4.446, 2.51, 19.659], [5.194, 2.823, 17.642], [4.318, 6.609, 23.466], [2.561, 7.907, 23.837], [9.56, 2.659, 23.848], [7.813, 7.864, 21.877], [9.446, 4.817, 18.582], [0.513, 1.52, 17.577], [9.569, 5.469, 23.889], [4.317, 5.138, 22.076], [5.834, 9.411, 17.584], [9.568, 7.91, 23.827], [2.241, 5.296, 18.611], [4.314, 2.61, 21.886], [2.566, 9.275, 22.362], [2.997, 2.935, 15.868], [7.315, 0.181, 15.716], [2.622, 3.805, 20.162], [5.801, 6.907, 19.091], [6.25, 5.014, 18.6], [9.569, 0.215, 23.887], [6.068, 5.463, 23.89], [9.603, 3.666, 20.266], [7.76, 6.958, 14.671], [7.692, 7.961, 19.612], [2.563, 0.212, 23.89], [5.746, 4.006, 20.229], [7.817, 5.142, 22.074], [0.82, 7.864, 21.873], [6.065, 2.655, 23.841], [9.566, 4.026, 22.37], [1.115, 5.231, 14.207], [7.82, 3.575, 18.405], [0.478, 9.474, 13.801], [9.491, 0.786, 16.227], [5.9, 3.914, 14.444], [9.394, 9.071, 15.325], [4.282, 8.332, 19.494], [1.38, 7.688, 14.924], [5.905, 2.918, 12.703], [9.257, 5.403, 12.885], [5.323, 8.475, 15.323], [2.795, 1.561, 18.806], [3.911, 7.93, 11.183], [8.108, 7.217, 12.62], [6.082, 1.364, 19.677], [6.244, 8.935, 12.038], [6.208, 1.004, 17.407], [9.173, 5.389, 16.599], [6.104, 7.584, 9.751], [8.116, 4.339, 10.53], [6.185, 6.419, 12.087], [1.651, 5.946, 16.71], [10.336, 7.523, 16.689], [4.095, 5.026, 17.915]]}, "structure_after_r2SCAN": {"cell_angstrom": [10.5, 10.5, 29.0], "elements": "O Si O O O Si Si Si Si O O Si O O Si O O Si O O O Si O O O O O Si Si Si O O O O O Si O Si O Si O O O Si Si O O O Si Si O O Si O Si O O O O O O Si O O Si O O O O O O Si Hf O O Hf O Hf O Hf O O Hf O Hf O O O O O Hf Hf Hf O O Hf O O O Hf O Hf O Hf O O O O Hf Hf Hf Hf O Hf O O O Hf O O O O O Hf O Hf O O O O Hf O O O O Hf O O O O O Hf O O In Ce O O Ce O In O O O O In O O In O O Ce O O Ce O", "tags": "0001011010000111101011011110001101000101110000011001111010000110010101112222112111222211111122212211222211112211122221122121221111122111212222111111111111111111111111", "positions_angstrom": [[9.705, 2.914, 5.184], [5.353, 4.503, 6.595], [2.316, 9.972, 5.709], [5.705, 3.649, 10.636], [0.91, 6.389, 7.525], [8.951, 2.392, 13.346], [4.181, 9.132, 16.231], [0.956, 6.766, 5.925], [1.781, 6.208, 14.975], [6.154, 0.969, 7.79], [7.594, 1.298, 5.622], [10.492, 2.656, 8.334], [0.578, 3.699, 7.239], [5.407, 0.841, 12.468], [4.506, 3.522, 9.519], [1.676, 7.242, 9.974], [2.27, 9.835, 9.949], [9.18, 1.547, 5.961], [5.377, 10.291, 10.063], [6.654, 5.392, 6.216], [3.289, 5.72, 14.778], [2.354, 8.454, 10.879], [1.204, 1.643, 8.712], [10.269, 0.125, 10.198], [6.014, 5.228, 16.353], [3.124, 8.32, 17.108], [-0.169, 3.104, 12.837], [7.882, 5.614, 7.221], [3.874, 9.891, 6.245], [2.011, 6.292, 8.71], [8.412, 3.063, 14.739], [8.355, 9.071, 9.489], [5.508, 2.968, 6.078], [1.145, 4.896, 11.59], [10.183, 0.298, 5.611], [0.75, 9.684, 6.174], [4.953, 0.424, 5.543], [7.656, 7.647, 9.332], [9.308, 1.839, 7.559], [1.594, 4.0, 10.345], [9.299, 8.882, 12.02], [3.154, 3.491, 10.61], [0.666, 5.363, 5.102], [6.073, 1.426, 6.225], [3.725, 6.947, 6.408], [9.153, 5.271, 6.376], [5.13, 4.514, 8.216], [2.078, 4.76, 9.018], [0.1, 4.695, 12.828], [10.303, 4.247, 5.918], [4.221, 5.457, 5.95], [0.007, 3.453, 9.807], [1.049, 0.052, 9.162], [7.725, 0.361, 11.166], [5.461, 7.565, 11.157], [3.804, 10.355, 7.81], [7.815, 2.912, 12.212], [2.442, 7.147, 5.472], [4.506, 8.368, 6.17], [0.769, 9.697, 7.808], [0.193, 8.203, 5.708], [6.194, 10.394, 11.469], [9.258, 0.849, 13.562], [7.91, 7.113, 7.872], [4.909, 0.551, 8.759], [1.638, 8.793, 12.235], [7.689, 4.542, 8.442], [4.289, 2.018, 9.036], [3.37, 6.848, 8.004], [3.724, 0.197, 16.048], [8.395, 6.64, 10.388], [8.959, 9.874, 10.764], [0.462, 6.622, 23.178], [0.453, 2.62, 21.61], [0.462, 5.145, 21.794], [3.96, 1.368, 23.191], [7.677, 5.995, 19.151], [2.058, 1.29, 16.447], [2.211, 5.471, 23.61], [0.514, 8.245, 19.467], [9.483, 1.18, 19.756], [-0.157, 6.483, 18.584], [5.709, 4.031, 22.084], [5.712, 0.22, 23.617], [0.458, 1.365, 23.19], [7.458, 10.398, 21.796], [5.86, 9.182, 20.004], [7.851, 0.983, 17.746], [0.169, 9.008, 17.614], [0.884, 0.273, 15.152], [0.552, 2.311, 19.364], [7.748, 2.071, 19.525], [7.46, 6.621, 23.181], [3.956, 7.868, 21.603], [0.46, 10.4, 21.789], [4.139, 4.198, 15.8], [2.208, 2.662, 23.565], [7.455, 2.621, 21.605], [2.099, 9.421, 19.957], [6.908, 8.663, 15.626], [5.712, 7.911, 23.558], [7.459, 1.369, 23.189], [3.961, 10.396, 21.802], [2.21, 4.029, 22.089], [9.123, 8.814, 19.95], [0.432, 3.903, 18.096], [7.853, 8.133, 17.32], [2.202, 6.903, 19.484], [5.709, 9.283, 22.086], [9.209, 9.286, 22.075], [7.45, 4.906, 15.086], [4.091, 2.541, 19.381], [4.836, 2.764, 17.316], [3.96, 6.616, 23.186], [2.203, 7.914, 23.556], [9.202, 2.665, 23.567], [7.455, 7.871, 21.596], [9.119, 4.829, 18.346], [0.188, 1.528, 17.332], [9.211, 5.476, 23.608], [3.959, 5.145, 21.795], [5.486, 9.357, 17.275], [9.21, 7.916, 23.546], [1.906, 5.298, 18.416], [3.956, 2.617, 21.605], [2.208, 9.282, 22.081], [2.636, 2.929, 15.585], [7.003, 0.128, 15.438], [2.268, 3.802, 19.916], [5.464, 6.946, 18.836], [5.937, 5.073, 18.386], [9.211, 0.221, 23.606], [5.71, 5.469, 23.609], [9.246, 3.665, 19.999], [7.465, 6.852, 14.458], [7.342, 7.993, 19.358], [2.205, 0.219, 23.609], [5.443, 3.996, 19.957], [7.459, 5.148, 21.793], [0.462, 7.87, 21.592], [5.707, 2.662, 23.56], [9.208, 4.033, 22.09], [0.763, 5.209, 14.16], [7.488, 3.596, 18.11], [0.301, 9.461, 13.638], [9.197, 0.674, 16.069], [5.616, 3.839, 14.31], [9.05, 8.972, 15.0], [3.923, 8.378, 19.211], [1.108, 7.674, 14.704], [5.7, 2.792, 12.619], [9.122, 5.376, 12.574], [4.983, 8.456, 15.005], [2.456, 1.564, 18.552], [3.892, 7.884, 11.116], [8.072, 7.272, 12.539], [5.698, 1.373, 19.386], [6.255, 8.815, 11.972], [5.849, 0.959, 17.116], [8.866, 5.393, 16.373], [6.064, 7.636, 9.63], [7.846, 4.528, 10.586], [6.19, 6.269, 11.823], [1.384, 5.981, 16.537], [10.001, 7.491, 16.423], [3.761, 4.945, 17.736]]}, "run_times": ["melt and quench of 2 cells with the learned potential PET-MAD, 64 runs (166 atoms): 2,064 to 6,425 s each on 4 vCPUs (AMD EPYC, Intel Xeon).", "r²SCAN relaxation, 127 runs (166 atoms): 439 to 4,465 s each on 16 vCPUs (AMD EPYC, Intel Xeon).", "HSE06 single point, 4 runs (166 atoms): 802 to 1,595 s each on 16 vCPUs (AMD EPYC, Intel Xeon).", "r²SCAN relaxation, with no result as it passed its time limit: 21,604 s on 16 vCPUs (AMD EPYC)."]}